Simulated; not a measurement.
{"formula": "U2Mn2C3", "space_group": "C2/m", "property": "plasma frequency and Fermi velocity", "method": {"name": "r²SCAN", "program": "The DFT code and BoltzTraP2 26.3.1", "known_error": "In our tests on 28 metals, its plasma frequencies missed the measured ones by 13% in the median and were mostly too high, most of all in the magnets Fe and FeSn, at 1.7 and 2.6 times the measured."}, "notes": ["BoltzTraP2 interpolated the bands from 5126 irreducible k-points. The sums over the Fermi surface are at 300 K, without spin–orbit coupling. The plasma frequency is Drude's, unscreened. All electrons are taken to have one mean free path λ, which isn't calculated. Correlations that make electrons heavier are left out.", "In reality an actinide's 5f bands are much changed by spin–orbit coupling and by correlation, which are left out, so these figures are only a rough guide wherever those bands reach the Fermi level.", "These are the figures of the magnetic order that is given, and can change much with that order.", "The remaining notes are on the crystal's structure and ground state.", "In our tests against measurement, r²SCAN bound uranium's carbides too weakly, by 0.05 to 0.3 eV per atom, and most where they have least carbon.", "DFT can miss strong correlation in the 5f bands of uranium, so the real states at the Fermi level may be quite different.", "r²SCAN can give a metal moments that are too large, or that the real one lacks, and can choose the wrong order."], "values": {"plasma_frequency_eV": 1.53, "rms_fermi_velocity_1e5_m_per_s": 1.34, "resistivity_times_mean_free_path_1e-16_ohm_m2": 30.6, "lowest_plasma_frequency_eV": 0.96, "highest_plasma_frequency_eV": 2.1, "resistivity_times_mean_free_path_along_best_axis_1e-16_ohm_m2": 18.2, "resistivity_times_mean_free_path_along_worst_axis_1e-16_ohm_m2": 62.1}, "structure": {"cell": {"a": 11.644, "b": 3.118, "c": 5.24, "beta": 116.77}, "sites": [["U", "4i", 0.4098, 0, 0.5897], ["Mn", "4i", 0.1631, 0, 0.0007], ["C", "2a", 0, 0, 0], ["C", "4i", 0.2503, 0, 0.7517]], "relaxed_in": "r²SCAN", "starting_structure": "a calculated one from the Alexandria database"}, "ground_state": {"method": "r²SCAN", "program": "dft", "energy_above_hull_meV_per_atom": 0, "magnetic_order": "antiferromagnetic"}, "notes_on_the_results": {"notes": ["The plasma frequency is 2.10 eV along b, 1.30 at 27° from the normal to the ab plane and 0.96 at 9° from [10−1], with a root mean square of 1.53. On their own k-mesh, these sums have 0.60 states per eV and atom at the Fermi level.", "The resistivity times λ is 18.2 × 10⁻¹⁶ Ω m² along b, 37.2 at 28° from the normal to the bc plane and 62.1 at 16° from [10−1], with a harmonic mean of 30.6."]}, "run_times": {"this_property": ["r²SCAN single point with band energies, 13 runs (7 atoms, 1,024 k-points, spin-polarised): from 17 s (bands at 854 k-points) to 85 s (bands at 855 k-points) on 16 vCPUs, summing to 12 min.", "BoltzTraP2, band interpolation and Boltzmann transport, 3 runs (7 atoms): from 6 s (12 bands, 263 irreducible k-points) to 17 s (14 bands, 1,690 irreducible k-points) on 4 vCPUs (AMD EPYC), summing to 31 s.", "BoltzTraP2, band interpolation and Boltzmann transport (7 atoms, 14 bands, 5,126 irreducible k-points): 57 s on 32 vCPUs (AMD EPYC).", "Together these used 3.7 vCPU-hours."]}}